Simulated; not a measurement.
{"formula": "C13H17NO3", "space_group": "P-1", "property": "relaxed structure and formation energy", "method": {"name": "r²SCAN+rVV10", "program": "dft", "known_error": "On molecular and organic crystals with hydrogen in our tests, none with a Hubbard U, it put 14 formation energies 0.1 eV per atom below their measured enthalpies, and made volumes 5% too small, on average. Its competing phases and elements may have used any of our builds. Put on one zero, their energies agreed within 0.13 meV per atom in nine of ten, but about one magnetic run in fifty ended in another state."}, "notes": ["The hull is built from a list of measured and predicted phases of these elements, in the same method. Most of those were relaxed by a learned potential and then loosely by DFT, which in a few left the potential's cell as it was.", "The formation energy leaves out zero-point energy, which matters with so much hydrogen, and in our tests those of compounds rich in N–H bonds lay 0.06 to 0.19 eV per atom below their measured enthalpies.", "The cohesive energy is relative to free atoms, and not to free molecules.", "An organic compound can lie far above the hull and still keep, since its bonds change only over high barriers.", "The groups are judged by their atoms' distances, and leave out bonds to metals.", "A label such as C1 counts that element's sites, in the structure's order.", "The formation energy is relative to graphite, H₂ molecules, O₂ molecules and N₂ molecules.", "Our list of phases has no other structure of this formula, so none was compared.", "In a crystal of molecules, the gap in r²SCAN+rVV10 was typically 35 to 45% narrower than by G₀W₀ in our tests."], "structure": {"cell": {"a": 4.714, "b": 10.202, "c": 12.869, "alpha": 68.11, "beta": 87.31, "gamma": 81.72}, "sites": [["C", "2i", 0.0199, 0.007, 0.2031], ["C", "2i", 0.2231, 0.8819, 0.8558], ["C", "2i", 0.2796, 0.3359, 0.5416], ["C", "2i", 0.288, 0.4306, 0.1824], ["C", "2i", 0.3184, 0.869, 0.9604], ["C", "2i", 0.2967, 0.8082, 0.5106], ["C", "2i", 0.3357, 0.3299, 0.0318], ["C", "2i", 0.3578, 0.7874, 0.807], ["C", "2i", 0.3643, 0.25, 0.8684], ["C", "2i", 0.4228, 0.3215, 0.1364], ["C", "2i", 0.4914, 0.2026, 0.5785], ["C", "2i", 0.4372, 0.8171, 0.6108], ["C", "2i", 0.4598, 0.2356, 0.9822], ["H", "2i", 0.022, 0.0432, 0.7077], ["H", "2i", 0.0575, 0.9237, 0.1684], ["H", "2i", 0.0556, 0.5699, 0.4114], ["H", "2i", 0.0492, 0.8056, 0.6867], ["H", "2i", 0.0851, 0.4039, 0.2244], ["H", "2i", 0.1349, 0.2868, 0.8555], ["H", "2i", 0.218, 0.0541, 0.1959], ["H", "2i", 0.1681, 0.4146, 0.987], ["H", "2i", 0.1776, 0.7171, 0.5406], ["H", "2i", 0.1382, 0.9029, 0.4754], ["H", "2i", 0.2197, 0.9442, 0.9973], ["H", "2i", 0.2445, 0.5341, 0.1144], ["H", "2i", 0.3723, 0.1114, 0.6085], ["H", "2i", 0.4256, 0.4406, 0.244], ["H", "2i", 0.4105, 0.149, 0.856], ["H", "2i", 0.3966, 0.7996, 0.3482], ["H", "2i", 0.4742, 0.3281, 0.8022], ["O", "2i", 0.0835, 0.3387, 0.6172], ["O", "2i", 0.2902, 0.4335, 0.4502], ["O", "2i", 0.3108, 0.1633, 0.3897], ["N", "2i", 0.2629, 0.8005, 0.7002]], "relaxed_in": "r²SCAN+rVV10", "before_relaxation": {"source": "a measured one from the Crystallography Open Database", "space_group": "P-1", "cell": {"a": 4.765, "b": 10.859, "c": 13.111, "alpha": 70.22, "beta": 86.16, "gamma": 79.35}, "sites": [["C", "2i", 0.0127, 0.0218, 0.2037], ["C", "2i", 0.2278, 0.8703, 0.8531], ["C", "2i", 0.2592, 0.3318, 0.5415], ["C", "2i", 0.2794, 0.4313, 0.1842], ["C", "2i", 0.3135, 0.8597, 0.9552], ["C", "2i", 0.3304, 0.8203, 0.5096], ["C", "2i", 0.3418, 0.33, 0.0372], ["C", "2i", 0.3669, 0.7782, 0.8059], ["C", "2i", 0.3792, 0.2469, 0.8785], ["C", "2i", 0.4195, 0.3251, 0.1388], ["C", "2i", 0.446, 0.1985, 0.5743], ["C", "2i", 0.4594, 0.8133, 0.6138], ["C", "2i", 0.4694, 0.239, 0.9888], ["H", "2i", 0.021, 0.0057, 0.7195], ["H", "2i", 0.0227, 0.9473, 0.179], ["H", "2i", 0.049, 0.577, 0.409], ["H", "2i", 0.108, 0.79, 0.6887], ["H", "2i", 0.1116, 0.4054, 0.2243], ["H", "2i", 0.1797, 0.2837, 0.8684], ["H", "2i", 0.1896, 0.0549, 0.1878], ["H", "2i", 0.196, 0.402, 0.9985], ["H", "2i", 0.205, 0.749, 0.5314], ["H", "2i", 0.214, 0.912, 0.479], ["H", "2i", 0.225, 0.923, 0.987], ["H", "2i", 0.227, 0.5132, 0.1259], ["H", "2i", 0.317, 0.133, 0.5887], ["H", "2i", 0.4102, 0.443, 0.2314], ["H", "2i", 0.4125, 0.1594, 0.873], ["H", "2i", 0.474, 0.815, 0.358], ["H", "2i", 0.488, 0.3025, 0.8237], ["O", "2i", 0.0533, 0.3424, 0.6112], ["O", "2i", 0.2911, 0.4211, 0.458], ["O", "2i", 0.295, 0.1686, 0.3826], ["N", "2i", 0.2852, 0.7887, 0.7003]]}}, "values": {"formation_energy_eV_per_atom": -0.295, "energy_above_hull_meV_per_atom": 108, "cohesive_energy_eV_per_atom": 4.8, "band_gap_eV": 4.12, "gap_is_direct": false, "least_direct_gap_eV": 4.24, "density_g_per_cm3": 1.37, "volume_Å3_per_atom": 8.36, "magnetic_order": "none", "covalent_groups_of_non_metals_per_formula_unit": {"C13H17NO3": 1}, "dimensions_of_bonding": 0, "is_polar": false, "nearest_neighbours_Å": {"H–O": 1.01, "H–N": 1.02, "C–H": 1.09, "C–O": 1.23, "C–C": 1.39}, "neighbours": {"C1, C4 and C9": "3 H at 1.09 to 1.10 Å and 1 C at 1.50 Å", "C2, C10 and C13": "3 C at 1.39 to 1.50 Å", "C3": "2 O at 1.23 and 1.32 Å (123° apart) and 1 C at 1.50 Å", "C5 and C7": "1 H at 1.09 Å and 2 C at 1.39 Å (C–C–C 122°)", "C6 and C11": "2 H at 1.09 Å (106° apart) and 2 C at 1.50 to 1.51 Å (C–C–C 113 to 114°)", "C8": "2 C at 1.40 Å and 1 N at 1.42 Å", "C12": "1 O at 1.23 Å, 1 N at 1.35 Å and 1 C at 1.51 Å", "H1, H2, H5, H6, H7, H8, H9, H10, H11, H12, H13, H14, H15, H16 and H17": "1 C at 1.09 to 1.10 Å", "H3": "1 O at 1.01 Å, facing 1 O at 1.58 Å (O–H···O 176°)", "H4": "1 N at 1.02 Å, facing 1 O at 1.93 Å (N–H···O 161°)", "O1": "1 H at 1.01 Å and 1 C at 1.32 Å", "O2 and O3": "1 C at 1.23 Å", "N": "1 H at 1.02 Å and 2 C at 1.35 and 1.42 Å (C–N–C 124°)"}, "lowest_mixture_of_other_formulas": [{"formula": "C", "share_of_atoms": 0.324}, {"formula": "CH4", "space_group": "I-43m", "share_of_atoms": 0.294, "formation_energy_eV_per_atom": -0.258, "structure_is_from": "the Materials Project"}, {"formula": "NH3·H2O", "space_group": "Pbca", "share_of_atoms": 0.206, "formation_energy_eV_per_atom": -0.675}, {"formula": "H2O", "space_group": "R-3", "share_of_atoms": 0.176, "formation_energy_eV_per_atom": -1.067, "structure_is_from": "the Materials Project"}], "energy_above_that_mixture_meV_per_atom": 108}, "measured": ["Measured at 299 K: a = 4.765 Å, b = 10.859 Å, c = 13.111 Å, α = 70.22°, β = 86.16° and γ = 79.35° (Gowda et al., Acta Crystallographica E, 2009; COD 2222601). The relaxed volume is 9.4% smaller. In the measured cell, the relaxed fractional coordinates put every atom but H within 0.25 Å of its measured place, and every H within 0.48 Å. A measured place of H is often rough, above all where it was found with X-rays, which hardly see H and put it too near the atom that it is bonded to."], "notes_on_the_results": {"notes": ["DFT reaches this structure both by itself and after a learned potential has taken the relaxation's first steps. No distortion of lower symmetry was looked for, except any that an order of spins or orbitals brings, so the crystal may be unstable against one.", "Its volume ends 9% smaller and its cell's b ends 6% shorter than in the measured structure from which it began. The calculation leaves out thermal and zero-point expansion.", "The strongest bonds, judged by their lengths, form separate C₁₃H₁₇O₃N groups, and the shortest contact between those is H–O at 1.58 Å. Between atoms other than H it is O–O at 2.59 Å.", "No moments survive from a start with parallel spins.", "The band gap is indirect, from the zone-boundary point k = (0.5, 0, 0) to the zone-boundary point k = (0, 0.5, 0). The least direct gap lies at the zone-boundary point k = (0, 0.5, 0). Here k is in the reciprocal axes of the conventional cell."]}, "run_times": {"relaxation_and_ground_state": ["The learned potential PET-MAD, first guess at the structure, which DFT may not use (68 atoms): 54 s on 4 vCPUs (AMD EPYC).", "r²SCAN+rVV10 single point, 2 runs (68 atoms, 16 k-points, spin-polarised): 23 s each on 16 vCPUs (Intel Xeon).", "r²SCAN+rVV10 relaxation, 5 runs (68 atoms): from 10 s (16 k-points, 2 steps) to 38 s (16 k-points, 13 steps) on 16 vCPUs (Intel Xeon), summing to 2.0 min.", "r²SCAN+rVV10 single point with band energies, 2 runs (68 atoms, 24 k-points): 32 s (bands at 79 k-points) and 47 s (bands at 61 k-points) on 16 vCPUs (Intel Xeon).", "Together these used 69 vCPU-minutes."]}}